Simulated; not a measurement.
{"formula": "NdMn2Si2", "space_group": "I4/mmm", "property": "core-level shift in X-ray photoemission", "of": {"line": "Mn 2p", "reference": "ferromagnetic MnP, in space group 62"}, "method": {"name": "r²SCAN without spin–orbit coupling, with a core electron lifted to the Fermi level on one atom in a supercell of 40 atoms, and the valence electrons relaxed (ΔSCF). Our own script subtracts the reference crystal's result", "program": "VASP 6.6.1", "known_error": "Our only tests on magnets were ten lines of Fe, Co, Ni, NiO, Co₃Sn₂S₂, CuBi₂O₄ and VN (to which r²SCAN gives moments), of which divalent Cu's lay 1.5 eV below the measured one, and the others from 0.7 below to 0.4 above, while in ionic oxides without moments most lines were about 1 eV too high."}, "notes": ["A positive shift is a higher binding energy than the reference's. The initial-state part is from the level's depth in the ground state, and the screening part is positive where the hole is screened less well than in the reference. Satellites, vibrations and surfaces are left out.", "The level's depth is from the crystal's own cell, and the screening part from two runs of the supercell with the same settings, with the hole and without. There the hole's atom is a species of its own, and the others may have softer PAW files.", "The reference was calculated at its measured structure.", "The remaining notes are on the crystal's structure and ground state.", "Nd is calculated as trivalent, with its 4f electrons held in the core, so their moment and levels are left out. Its PAW file is pslibrary's, regenerated with an added f projector that was set by agreement with VASP.", "r²SCAN can give a metal moments that are too large, or that the real one lacks, and can choose the wrong order.", "r²SCAN's large moments on Mn made several metals' volumes over 5% too large in our tests."], "caution": "Some of these results are doubtful; see the notes after them.", "values": {"binding_energy_from_the_fermi_level_eV": 638.65, "binding_energy_shift_eV": -0.05, "initial_state_part_eV": -0.06, "screening_part_eV": 0.02, "counted_from": "the Fermi level", "reference_counted_from": "the Fermi level"}, "structure": {"cell": {"a": 4.123, "c": 10.457}, "sites": [["Nd", "2a", 0, 0, 0], ["Mn", "4d", 0, 0.5, 0.25], ["Si", "4e", 0, 0, 0.3826]], "relaxed_in": "r²SCAN", "starting_structure": "a measured one from the Crystallography Open Database"}, "ground_state": {"method": "r²SCAN", "program": "our DFT code", "energy_above_hull_meV_per_atom": 0, "magnetic_order_without_4f_moments": "antiferromagnetic"}, "notes_on_the_results": {"notes": ["The spins were started in the crystal's antiferromagnetic order. The calculated moment on Mn, if it is real, would split the line into a multiplet. That is left out, since the level is averaged over both spins, so a spectrum's tallest peak may lie elsewhere. The hole changes its atom's valence moment from 3.4 to 2.1 μB. A real line then has satellites, and this is the energy of its best screened part.", "In the reference, the hole changes its atom's moment from 1.9 to 0.3 μB, which is part of the screening there."]}, "run_times": {"this_property": ["VASP, r²SCAN ground state with its core levels, 2 runs (spin-polarised): 92 s (5 atoms, 972 k-points) and 4.5 min (8 atoms, 896 k-points) on 16 vCPUs.", "VASP, r²SCAN ΔSCF core-level binding energy from a ground state and a core-hole run, 2 runs (spin-polarised): 39 min (32 atoms, 4×4×4 k-mesh) and 72 min (40 atoms, 32 k-points) on 16 vCPUs.", "Together these used 31 vCPU-hours.", "Its runs, timed or not, include those on its reference."]}}